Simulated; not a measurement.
{"formula": "YScNi2Al4", "space_group": "Amm2", "property": "Bader charges", "method": {"name": "r²SCAN, with Bader's analysis of the density", "program": "our DFT code", "known_error": "In our tests on over 100 crystals, our DFT code's and VASP's mean charges of an element differed by 0.01 e in the median, and by about 0.3 e at most, in perchlorates, where our DFT code's match a calculation with all the electrons."}, "notes": ["Sites are numbered by element in the order of the structure's list, and are given only where an element's atoms differ by 0.05 e or more.", "A Bader charge is not an oxidation state: in a salt it's usually smaller, and in an alloy it also counts how the atoms share the space.", "Our own script averages the atoms' charges, and gives any maximum of the density on a bond between two like atoms of a non-metal or metalloid to those atoms.", "Electrons between the atoms, as in an electride, count as an atom's unless the density has a maximum there."], "structure": {"cell": {"a": 6.752, "b": 4.026, "c": 9.842}, "sites": [["Y", "2a", 0, 0, 0], ["Sc", "2b", 0.5, 0, 0.1265], ["Ni", "2a", 0, 0, 0.2783], ["Ni", "2b", 0.5, 0, 0.8533], ["Al", "4c", 0.2023, 0, 0.7154], ["Al", "4c", 0.3074, 0, 0.4082]], "relaxed_in": "r²SCAN", "starting_structure": "a calculated one from the Open Quantum Materials Database"}, "values": {"mean_charges_e": {"Y": 1.57, "Sc": 1.52, "Ni": -3.21, "Al": 0.83}, "charges_of_unlike_sites_e": {"Ni1": -3.01, "Ni2": -3.4, "Al1": 0.72, "Al2": 0.94}, "mean_basin_volumes_Å3": {"Y": 15.3, "Sc": 12.1, "Ni": 26.9, "Al": 13.2}}, "ground_state": {"method": "r²SCAN", "program": "our DFT code", "energy_above_hull_meV_per_atom": 14, "magnetic_order": "none"}, "run_times": {"this_property": ["Our DFT code, r²SCAN single point with Bader charges (8 atoms, 750 k-points): 52 s on 4 vCPUs (AMD EPYC)."]}}